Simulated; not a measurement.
{"title": "Selective deposition: Hf(NEtMe)₄ [tetrakis(ethylmethylamido)hafnium] on a layer of the inhibitor Hacac [acetylacetone (enol)] on bare Ru(0001)", "layer": {"each_molecule_binds_by": "Hacac → C₅H₇O₂* + ½ H₂", "molecules_in_the_full_cell": 4, "molecules_per_nm2": 2.5, "note": "The layer is taken as given here, whether or not it would form and last at a process's temperature."}, "notation": "A star marks what is bound to the surface, and an inhibitor's group is written as its formula in square brackets.", "series": [{"series": "Selective deposition: Hf(NEtMe)₄ [tetrakis(ethylmethylamido)hafnium] on a layer of Hacac [acetylacetone (enol)] on each surface", "what_changes": "the surface"}, {"series": "Selective deposition: each precursor on a layer of Hacac [acetylacetone (enol)] on bare Ru(0001)", "what_changes": "the precursor"}, {"series": "Selective deposition: Hf(NEtMe)₄ [tetrakis(ethylmethylamido)hafnium] on a layer of each inhibitor on bare Ru(0001)", "what_changes": "the inhibitor"}], "method": {"slab": "The slab was cut from the bulk crystal, with 4 atomic layers. The lowest 2 are held at the bulk's places. Its pattern was then repeated in a wider cell. Learned potentials proposed the layer's packing. For this record DFT relaxed all but the 50 held atoms of the slab's 156 (Ru₁₀₀C₂₀H₂₈O₈), in a periodic cell of 13.49 by 13.49 Å at 120° (1.57 nm²) that is 30 Å high. Those atoms and that height are the full layer's.", "dft": "Plane-wave PAW DFT, with a cutoff of 540 eV (around which the plane waves fade out), a 2×2 mesh of k-points shifted from Γ by 0.5 and 0.5 of a step, Gaussian smearing of 0.2 eV and a dipole correction. Each gas is one molecule in a box, at the same cutoff. Structures were converged on r²SCAN+rVV10's own forces, to 0.05 eV/Å, or at worst 0.1, unless a doubt says otherwise, by our optimiser, in which a learned potential only chooses the next point. Each energy is then a single point with a search for lower electronic states, magnetic ones included. The values in optB88-vdW and rev-vdW-DF2 are such single points on r²SCAN+rVV10's structures, and not those methods' own minima or saddles.", "search": "The structures were proposed by the potential PET-MAD (PET-MAD-S 1.6, learned from r²SCAN without spin), with D3(BJ) added. For binding, the whole precursor was dropped on the layer from up to 28 starts, and the lowest were briefly annealed with the layer. A reaction's own start counts as bound too, unless the potential's way in to it has a hump that would hinder it. A lower start behind such a hump is noted, or listed as a reaction if it binds by over 1.8 eV. Each search's energies count from the lowest, in DFT, of a few forms of the layer alone, among them any lower one that it had itself made. These reactions were searched, unless a note says otherwise: the sort that is fastest on the clean face and up to two others, at the roomiest places that the layer leaves, and the likeliest of a few sorts of attack on the inhibitor. For each, the precursor was lowered into the layer from up to 28 starts, held with its bonds half made, and annealed. The lowest structures were climbed to saddles, or scanned along those bonds. Where the top was low, the precursor was also drawn back out by stages, to look for a higher point on its way in. DFT then converged the best path's top and its products, but didn't follow the path between them. A saddle has a negative curvature in DFT along the reacting bonds, and may have soft unstable motions besides. Where none was reached, the top is a structure that springs held, without the springs' energy, which can lie above or below the true saddle. Where the way in has a top too, the values are for the one whose free energy at 500 K is estimated to be higher, and each rate takes whichever is higher by its own method and temperature. A second learned potential also annealed some of the best structures, and its structure is used where DFT found that clearly lower. A lower pose or path, or another reaction altogether, may exist.", "states": "All of these are r²SCAN+rVV10's, unless a key names another method. An atom's number is its place in the cell, and a bonded neighbour is any atom within about 1.3 times the sum of the covalent radii, which at a saddle can be a mere contact. Energies count from the surface before the step, with any arriving gas far away. The dipole is the whole cell's, and is positive where its positive end is on top. The room above a site is the mean distance to the inhibitors' nearest heavy atom from points 1.5, 3 and 4.5 Å above it, each counted up to 6 Å. Positions are those of the precursor and the atoms that hold it, with the vacuum along +z.", "rates": "Rates are by transition-state theory, from each named method's energies on r²SCAN+rVV10's structures, with a value for each temperature. The spread is the range of the methods' logarithms. rev-vdW-DF2 and optB88-vdW are close kin, so their agreement shows little. Gases are ideal, with their translation, rigid rotation, symmetry number and spin. Estimated vibrations come from a rule of ours, which turns a gas's rigid motions into soft vibrations and is fitted to calculated ones, so their prefactors are only typical ones. On 919 calculated states, most of them outside that fit, it misses the free energy's thermal part by 12% on average (about 13-fold in a rate at 280 °C), and by far more with bulky ligands, so it's shifted to match a like calculated state where there is one. For a bulky precursor that is bonded or reacting on an insulator's layer, that shift instead comes from fits of ours to how tightly its structure is held, made on about 4,000 calculated states. With each face left out in turn, they miss those states' thermal part by 5% on average (about threefold in a rate at 250 °C). They're less sure in the most crowded states, and at a top that is no saddle. On a conductor's layer the same fits are used, and are less sure, since they were made on insulators. They're corrected there by half of their mean miss on the clean face, for that precursor or else for others. Every site is taken to cover 0.2 nm², to match the calculated one, to ignore its neighbours and to trap each molecule that strikes it while it's empty. Desorption follows from that by detailed balance. “At once” marks a constant over kT/h, about 10¹³ s⁻¹, where this theory fails and no spread is given. A reaction's rate is how fast an unreacted site is converted for good, if that were its only reaction. A product can fall back until its by-product leaves, or until a further step uses it up, which is assumed to take a second. Only the time that a site spends unreacted is counted, so a rate can exceed that step's. An H atom that splits off an arriving molecule on a metal is assumed not to return. The rate includes the wait for a molecule, so it can't exceed the collisions, and methods that all reach that limit may still differ on the barrier. Tunnelling, other conformers and a weakly bound molecule's free gliding are left out, so the spread isn't the whole error. These are single steps on an ideal face, and not rates of growth."}, "known_errors": ["This method's transition states missed our check against measurements: r²SCAN+rVV10 put 18 of 19, mostly of small molecules on silicon and metals, lower against the gas than experiments do, and was off by 0.38 eV on average (76% of their mean size, or 3.7 decades in a rate at 250 °C), and rev-vdW-DF2 by 0.30 eV (59%). A second check judged r²SCAN+rVV10's mean errors by pass marks that we fixed beforehand. Its measurements are mostly of small molecules, and its desorptions mostly of weakly bound ones, near 200 K. The 55 free-energy barriers to desorption from metals were 22% off, mostly too high, which passes, but is no better than guessing one value for all (rev-vdW-DF2 was 30% off, mostly too low, and misses). Without Au and Ag r²SCAN+rVV10's error is 32%, which would miss. The 31 on bare oxides and graphite were 18% off, which passes (rev-vdW-DF2 was 29% off, and misses). The 20 prefactors of desorption were 1.5 decades off, mostly too high, which only just passes, but is no better than guessing one value for all. The 16 free-energy barriers to a first reaction on metals were 26% off, mostly too low, which misses (rev-vdW-DF2 was 26% off, mostly too low, and misses). The 14 free-energy barriers to a layer's decomposition on metals were 51% off, mostly too high, which misses, and is no better than guessing one value for all (rev-vdW-DF2 was 50% off, and misses). The worst was four times too high, in a perfect layer that left its fragments no free site, and 3 more layers gave no value. The 10 chances that a precursor reacts at a collision were 4.2 decades off, too high in 8, which misses, and is no better than guessing one value for all (rev-vdW-DF2 was 4.0 decades off, too high in 8, and misses). About half of those references are our estimates from the dose that saturates a face, whereas the calculation is for its best site. The 12 chances that H₂ or CH₄ reacts at a collision with a metal were 1.6 decades off, too high in 12, which passes (rev-vdW-DF2 was 1.0 decades off, too high in 10, and passes). The 43 full layers' densities were 27% off, which misses. On metals the outcome was right for 42 of 43 molecules that react on heating, and 18 of 27 that leave whole, which misses. Another 5 of its slowest cases hadn't ended. No rate was checked for a precursor of Mo, Ru or Hf, on a native oxide, or for any precursor on a layer.", "The layer is one packing in a small periodic cell, on an ideal slab, and a missing molecule repeats in every cell. A real layer has a range of gaps, and boundaries and dirt, and can spread aside to make room. A co-reactant can also change it, as by hydrolysing a silane's remaining ligands. So these numbers don't say whether a real film grows. No barrier in a layer has been checked against a measurement.", "Forty cases on layers were searched again, from another seed and with twice the effort. In r²SCAN+rVV10, 76 bound states moved by 0.06 eV on average (5% of the binding), and three were lower by 0.2 to 0.9 eV. 126 reactions' tops moved by 0.15 eV (13% of their mean distance from the gas's level): 12 were lower by 0.2 to 1.3 eV, and 14 higher by 0.2 to 1.0. So the fastest rate at 250 °C moved over a hundredfold on 17 of 75 faces. Both searches share their potentials and their rules for sites, and can miss the same path.", "Outside the rates, energies are electronic ones, extrapolated to no smearing, with no zero-point, thermal or entropy terms and no spin–orbit coupling. They hold for this slab and coverage, and the slab's size wasn't varied for this case.", "These are calculated steps on ideal slabs, and no forecast of whether or where a film grows, even where the methods agree. A rule that we built on such steps called 22 of 50 published cases of selective deposition rightly (44%), where always saying “no selectivity” gets 25."], "on_the_full_layer": {"the_layer_alone": {"room_above_the_roomiest_site_Å": 2.9, "work_function_eV": 3.36, "dipole_e_Å": 1.52}, "binding": {"value": {"quantity": "adsorption energy of the whole precursor, which is negative where it binds", "eV": {"r²SCAN+rVV10": -1.15, "optB88-vdW": -1.42, "rev-vdW-DF2": -0.99}, "agreement": "The slab's 3 methods with dispersion agree on the sign, and span 0.43 eV, or 37% of r²SCAN+rVV10's value."}, "held_by": "no bond or hydrogen bond, going by distances", "shortest_distances_Å": {"its H to an inhibitor's H": 2.08}, "height_of_its_Hf_above_the_undisturbed_layer's_highest_heavy_atom_Å": 0.6, "bader_charge_of_the_bound_molecule_e": 0.02}, "reactions": [{"sort": "scission of one of its C–H bonds", "equation": "Hf(NEtMe)₄ → C₁₂H₃₁HfN₄* + H*, by C–H scission", "outcome": "DFT converged a saddle.", "doubts": ["Some of these results are doubtful; see the notes after them."], "values": [{"quantity": "energy of the saddle, from the layer and the gas apart", "eV": {"r²SCAN+rVV10": 0.6, "optB88-vdW": 0.4, "rev-vdW-DF2": 0.81}, "agreement": "The slab's 3 methods with dispersion agree on the sign, and span 0.41 eV, or 68% of r²SCAN+rVV10's value."}, {"quantity": "barrier, from the bound precursor to the saddle", "eV": {"r²SCAN+rVV10": 1.75, "optB88-vdW": 1.82, "rev-vdW-DF2": 1.81}, "agreement": "The slab's 3 methods with dispersion span 0.07 eV, or 4% of r²SCAN+rVV10's value."}, {"quantity": "that top less the same reaction's on the clean face, each from its own reactants apart, in its own cell and at its own best site, which needn't be the same one", "eV": {"r²SCAN+rVV10": 4.05, "optB88-vdW": 3.03, "rev-vdW-DF2": 3.52}, "agreement": "The slab's 3 methods with dispersion agree on the sign, and span 1.02 eV, or 25% of r²SCAN+rVV10's value."}, {"quantity": "reaction energy with all the products on the surface, from the layer and the gas apart", "eV": {"r²SCAN+rVV10": -0.11, "optB88-vdW": -0.29, "rev-vdW-DF2": 0.02}, "agreement": "The slab's 3 methods with dispersion lie on both sides of zero, and span 0.31 eV, or 282% of r²SCAN+rVV10's value."}], "states": [{"state": "the reaction's top", "energy_eV": 0.6, "lengths_Å": {"C183–H189": 1.99, "H189–Ru79": 1.69, "C183–Ru79": 3.62}, "height_of_its_Hf_above_the_undisturbed_layer's_highest_heavy_atom_Å": -0.3, "bonded_neighbours_Å": {"Ru79": "H189 1.69, 9 Ru at 2.59 to 2.73", "C183": "H190 1.09, N184 1.32, C182 1.47", "H189": "Ru79 1.69"}, "bader_charges_e": {"Ru79": 0.02, "C183": 0.64, "H189": -0.21}, "work_function_eV": 2.51, "dipole_e_Å": 2.26}, {"state": "the products on the surface", "energy_eV": -0.11, "lengths_Å": {"C183–H189": 4.33, "H189–Ru79": 1.89, "C183–Ru79": 4.48}, "height_of_its_Hf_above_the_undisturbed_layer's_highest_heavy_atom_Å": 0.5, "bonded_neighbours_Å": {"Ru79": "H189 1.89, 9 Ru at 2.57 to 2.70", "C183": "H190 1.09, N184 1.31, C182 1.45", "H189": "Ru83 1.87, Ru79 1.89, Ru84 1.93"}, "bader_charges_e": {"Ru79": 0.03, "C183": 0.63, "H189": -0.31}, "work_function_eV": 2.23, "dipole_e_Å": 2.5}], "notes_on_the_results": {"doubts": ["Its saddle wasn't followed down to the reactants and the products.", "Its product has a HfC₁₂H₃₁N₄ with no bond to the face or the layer. Whether that would stay wasn't calculated.", "The search moved inhibitors by up to 2.9 Å across the face, and the energies include that. No barrier to those moves was calculated, so the layer may block more than this shows."]}}, {"sort": "scission of its Hf–NEtMe bond", "equation": "Hf(NEtMe)₄ → Hf(NEtMe)₃* + NEtMe*", "outcome": "DFT converged a saddle, which in the learned potential leads from the whole precursor to the products.", "doubts": ["Some of these results are doubtful; see the notes after them."], "values": [{"quantity": "energy of the saddle, from the layer and the gas apart", "eV": {"r²SCAN+rVV10": 0.65, "optB88-vdW": 0.73, "rev-vdW-DF2": 1.01}, "agreement": "The slab's 3 methods with dispersion agree on the sign, and span 0.36 eV, or 55% of r²SCAN+rVV10's value."}, {"quantity": "barrier, from the bound precursor to the saddle", "eV": {"r²SCAN+rVV10": 1.8, "optB88-vdW": 2.15, "rev-vdW-DF2": 2.0}, "agreement": "The slab's 3 methods with dispersion span 0.35 eV, or 19% of r²SCAN+rVV10's value."}, {"quantity": "that top less the same reaction's on the clean face, each from its own reactants apart, in its own cell and at its own best site, which needn't be the same one", "eV": {"r²SCAN+rVV10": 3.9, "optB88-vdW": 3.21, "rev-vdW-DF2": 3.48}, "agreement": "The slab's 3 methods with dispersion agree on the sign, and span 0.69 eV, or 18% of r²SCAN+rVV10's value."}, {"quantity": "reaction energy with all the products on the surface, from the layer and the gas apart", "eV": {"r²SCAN+rVV10": -1.19, "optB88-vdW": -1.17, "rev-vdW-DF2": -0.87}, "agreement": "The slab's 3 methods with dispersion agree on the sign, and span 0.32 eV, or 27% of r²SCAN+rVV10's value."}], "states": [{"state": "the reaction's top", "energy_eV": 0.65, "lengths_Å": {"Hf157–N172": 2.67, "N172–Ru99": 2.26}, "height_of_its_Hf_above_the_undisturbed_layer's_highest_heavy_atom_Å": -1.3, "bonded_neighbours_Å": {"Ru99": "N172 2.26, 9 Ru at 2.61 to 2.83", "Hf157": "N184 2.05, N196 2.06, N160 2.13, N172 2.67, O103 2.14, H179 2.24, C173 2.55", "N172": "C173 1.45, C171 1.47, Ru99 2.26, Hf157 2.67"}, "bader_charges_e": {"Ru99": 0.16, "Hf157": 2.48, "N172": -1.11}, "work_function_eV": 3.41, "dipole_e_Å": 1.47}, {"state": "the products on the surface", "energy_eV": -1.19, "lengths_Å": {"Hf157–N172": 5.16, "N172–Ru99": 2.11}, "height_of_its_Hf_above_the_undisturbed_layer's_highest_heavy_atom_Å": -0.8, "bonded_neighbours_Å": {"Ru99": "N172 2.11, 9 Ru at 2.56 to 2.73", "Hf157": "N184 2.03, N160 2.04, N196 2.07, O103 2.07, O107 2.33", "N172": "C173 1.46, C171 1.47, Ru99 2.11, Ru98 2.20"}, "bader_charges_e": {"Ru99": 0.18, "Hf157": 2.48, "N172": -1.05}, "work_function_eV": 3.44, "dipole_e_Å": 1.45}], "notes_on_the_results": {"doubts": ["The search moved inhibitors by up to 2.9 Å across the face, and the energies include that. No barrier to those moves was calculated, so the layer may block more than this shows."]}}, {"sort": "an attack at the inhibitor's own O–H", "equation": "[C₅H₆O₂]H* + Hf(NEtMe)₄ → [C₅H₆O₂]Hf(NEtMe)₃* + HNEtMe", "outcome": "DFT converged a saddle, which in the learned potential leads from the whole precursor to the products. The top of the way in is no saddle, but a structure with the precursor's bonds to the surface held as at the start of the learned potential's path, which was the highest point on its way in.", "values": [{"quantity": "energy of the saddle, from the layer and the gas apart", "eV": {"r²SCAN+rVV10": -0.42, "optB88-vdW": -0.71, "rev-vdW-DF2": -0.32}, "agreement": "The slab's 3 methods with dispersion agree on the sign, and span 0.39 eV, or 93% of r²SCAN+rVV10's value."}, {"quantity": "barrier, from the bound precursor to the saddle", "eV": {"r²SCAN+rVV10": 0.73, "optB88-vdW": 0.71, "rev-vdW-DF2": 0.67}, "agreement": "The slab's 3 methods with dispersion span 0.06 eV, or 8% of r²SCAN+rVV10's value."}, {"quantity": "reaction energy with all the products on the surface, from the layer and the gas apart", "eV": {"r²SCAN+rVV10": -1.55, "optB88-vdW": -1.74, "rev-vdW-DF2": -1.29}, "agreement": "The slab's 3 methods with dispersion agree on the sign, and span 0.45 eV, or 29% of r²SCAN+rVV10's value."}, {"quantity": "reaction energy with its last product in the gas, from the layer and the gas apart", "eV": {"r²SCAN+rVV10": -0.8, "optB88-vdW": -0.96, "rev-vdW-DF2": -0.68}, "agreement": "The slab's 3 methods with dispersion agree on the sign, and span 0.28 eV, or 35% of r²SCAN+rVV10's value."}], "states": [{"state": "the top of the way in", "energy_eV": -0.45, "height_of_its_Hf_above_the_undisturbed_layer's_highest_heavy_atom_Å": 1.5}, {"state": "the reaction's top", "energy_eV": -0.42, "lengths_Å": {"H142–N160": 1.08, "Hf157–O135": 3.33, "O135–H142": 1.52, "Hf157–N160": 2.27}, "height_of_its_Hf_above_the_undisturbed_layer's_highest_heavy_atom_Å": 1.1, "bonded_neighbours_Å": {"O135": "C133 1.28", "H142": "N160 1.08", "Hf157": "N196 2.01, N184 2.01, N172 2.01, N160 2.27", "N160": "H142 1.08, C161 1.47, C159 1.48, Hf157 2.27"}, "bader_charges_e": {"O135": -1.25, "H142": 0.52, "Hf157": 2.38, "N160": -1.23}, "work_function_eV": 2.18, "dipole_e_Å": 2.55}, {"state": "the products on the surface", "energy_eV": -1.55, "lengths_Å": {"H142–N160": 1.02, "Hf157–O135": 2.11, "O135–H142": 2.35, "Hf157–N160": 2.59}, "height_of_its_Hf_above_the_undisturbed_layer's_highest_heavy_atom_Å": 0.4, "bonded_neighbours_Å": {"O135": "C133 1.31, Hf157 2.11", "H142": "N160 1.02", "Hf157": "N196 2.02, N184 2.04, N172 2.06, N160 2.59, O135 2.11", "N160": "H142 1.02, C161 1.48, C159 1.48, Hf157 2.59"}, "bader_charges_e": {"O135": -1.29, "H142": 0.37, "Hf157": 2.46, "N160": -1.09}, "work_function_eV": 3.06, "dipole_e_Å": 1.78}, {"state": "the surface without what leaves", "energy_eV": -0.8, "lengths_Å": {"Hf157–O135": 2.01}, "height_of_its_Hf_above_the_undisturbed_layer's_highest_heavy_atom_Å": 0.2, "bonded_neighbours_Å": {"O135": "C133 1.33, Hf157 2.01", "Hf157": "O135 2.01, N172 2.02, N184 2.02, N196 2.03"}, "bader_charges_e": {"O135": -1.27, "Hf157": 2.44}, "work_function_eV": 3.07, "dipole_e_Å": 1.77}], "positions_Å": {"the reaction's top": "C133 0.73 2.22 16.88; O135 -0.04 1.20 16.78; H142 -1.13 0.79 17.76; Hf157 -0.01 -1.12 19.16; C158 -3.62 -1.48 18.25; C159 -2.63 -0.59 17.52; N160 -1.72 0.17 18.41; C161 -2.47 1.07 19.31; H162 -3.13 -2.11 19.00; H163 -4.39 -0.89 18.75; H164 -4.12 -2.13 17.53; H165 -3.18 0.13 16.90; H166 -2.00 -1.17 16.83; H167 -1.78 1.78 19.77; H168 -3.22 1.63 18.75; H169 -2.97 0.51 20.10; C170 2.16 -4.48 17.84; C171 1.40 -3.84 18.99; N172 0.24 -3.04 18.61; C173 -0.78 -3.82 17.93; H174 2.47 -3.73 17.11; H175 1.55 -5.21 17.31; H176 3.05 -4.99 18.20; H177 1.07 -4.63 19.68; H178 2.08 -3.19 19.56; H179 -0.47 -4.15 16.93; H180 -1.69 -3.24 17.79; H181 -1.04 -4.71 18.52; C182 3.79 -0.89 17.99; C183 2.54 -0.05 18.24; N184 1.82 -0.35 19.48; C185 2.60 -0.13 20.67; H186 3.55 -1.96 18.00; H187 4.57 -0.70 18.73; H188 4.20 -0.65 17.00; H189 2.81 1.01 18.22; H190 1.86 -0.18 17.38; H191 1.98 -0.28 21.56; H192 3.00 0.90 20.70; H193 3.45 -0.81 20.74; C194 0.18 -3.15 22.66; C195 -0.94 -2.67 21.73; N196 -0.63 -1.42 21.04; C197 -0.72 -0.26 21.91; H198 1.10 -3.29 22.10; H199 -0.10 -4.10 23.12; H200 0.37 -2.43 23.46; H201 -1.87 -2.56 22.30; H202 -1.12 -3.44 20.97; H203 -1.74 -0.11 22.28; H204 -0.43 0.65 21.37; H205 -0.05 -0.33 22.78"}}], "rates": {"celsius": [150, 250, 350], "gas_pressure_Pa": 10, "log10_collisions_with_a_site_per_second": [4.1, 4.1, 4.0], "the_whole_molecule": {"vibrations": "estimated", "entropy_of_adsorption_J_per_mol_K_at_250_C_and_1_bar": -241, "desorption": {"log10_prefactor_per_second_at_250_C": 20.4, "arrhenius_activation_energy_eV_at_250_C": {"r²SCAN+rVV10": 1.04, "rev-vdW-DF2": 0.88, "optB88-vdW": 1.31}, "log10_rate_constant_per_second": {"r²SCAN+rVV10": [8.1, 10.5, 12.0], "rev-vdW-DF2": [9.9, 12.0, "at once"], "optB88-vdW": [4.9, 7.9, 9.9], "spread": [5.0, 4.1, null]}}, "log10_share_of_sites_taken_if_it_did_not_react": {"r²SCAN+rVV10": [-4.0, -6.4, -8.0], "rev-vdW-DF2": [-5.8, -7.9, -9.3], "optB88-vdW": [-0.8, -3.8, -5.9], "spread": [5.0, 4.1, 3.4]}}, "reactions": [{"equation": "Hf(NEtMe)₄ → C₁₂H₃₁HfN₄* + H*, by C–H scission", "note": "By r²SCAN+rVV10 at 150 °C its H could return within a second, so its rate holds only if that H is carried off.", "vibrations": "estimated", "over_its_transition_state_from_the_bound_molecule": {"log10_prefactor_per_second_at_250_C": 12.7, "log10_rate_constant_per_second": {"r²SCAN+rVV10": [-4.8, -1.4, 0.9], "rev-vdW-DF2": [-5.5, -2.0, 0.4], "optB88-vdW": [-5.6, -2.1, 0.3], "spread": [0.8, 0.7, 0.6]}}, "log10_rate_per_site_per_second_if_it_were_the_only_reaction": {"r²SCAN+rVV10": [-8.7, -7.8, -7.2], "rev-vdW-DF2": [-11.3, -9.9, -8.9], "optB88-vdW": [-6.5, -6.0, -5.6], "spread": [4.8, 3.9, 3.3]}}, {"equation": "Hf(NEtMe)₄ → Hf(NEtMe)₃* + NEtMe*", "vibrations": "estimated", "over_its_transition_state_from_the_bound_molecule": {"log10_prefactor_per_second_at_250_C": 10.3, "log10_rate_constant_per_second": {"r²SCAN+rVV10": [-9.2, -5.5, -2.9], "rev-vdW-DF2": [-11.5, -7.4, -4.5], "optB88-vdW": [-13.3, -8.8, -5.7], "spread": [4.1, 3.3, 2.8]}}, "log10_rate_per_site_per_second_if_it_were_the_only_reaction": {"r²SCAN+rVV10": [-13.1, -11.9, -11.0], "rev-vdW-DF2": [-17.4, -15.3, -13.8], "optB88-vdW": [-14.1, -12.6, -11.6], "spread": [4.3, 3.4, 2.8]}}, {"equation": "[C₅H₆O₂]H* + Hf(NEtMe)₄ → [C₅H₆O₂]Hf(NEtMe)₃* + HNEtMe, where the inhibitor's group is in square brackets", "vibrations": "estimated", "over_its_transition_state_from_the_bound_molecule": {"log10_prefactor_per_second_at_250_C": 12.7, "arrhenius_activation_energy_eV_at_250_C": {"r²SCAN+rVV10": 0.72, "rev-vdW-DF2": 0.66, "optB88-vdW": 0.69}, "log10_rate_constant_per_second": {"r²SCAN+rVV10": [4.2, 5.8, 6.9], "rev-vdW-DF2": [4.9, 6.4, 7.4], "optB88-vdW": [4.5, 6.0, 7.1], "spread": [0.7, 0.6, 0.5]}}, "log10_reverse_rate_constant_per_second": {"r²SCAN+rVV10": [-0.2, 2.5, 4.3], "rev-vdW-DF2": [1.6, 4.0, 5.6], "optB88-vdW": [1.0, 3.5, 5.1], "spread": [1.8, 1.5, 1.3]}, "desorption_of_its_by_product": {"log10_rate_constant_per_second": {"r²SCAN+rVV10": [11.7, "at once", "at once"], "rev-vdW-DF2": ["at once", "at once", "at once"], "optB88-vdW": [11.4, 12.9, "at once"]}}, "log10_chance_that_a_colliding_molecule_reacts_before_it_leaves": {"r²SCAN+rVV10": [-3.9, -4.7, -5.1], "rev-vdW-DF2": [-5.1, -5.6, -5.9], "optB88-vdW": [-0.5, -1.8, -2.8], "spread": [4.6, 3.8, 3.1]}, "log10_rate_per_site_per_second_if_it_were_the_only_reaction": {"r²SCAN+rVV10": [0.2, -0.6, -1.1], "rev-vdW-DF2": [-0.9, -1.5, -1.9], "optB88-vdW": [3.5, 2.2, 1.3], "spread": [4.4, 3.7, 3.2]}}]}}, "on_the_layer_with_one_molecule_missing": {"the_layer_alone": {"room_above_the_roomiest_site_Å": 3.1, "work_function_eV": 3.71, "dipole_e_Å": 1.23}, "binding": {"value": {"quantity": "adsorption energy of the whole precursor, which is negative where it binds", "eV": {"r²SCAN+rVV10": -1.39, "optB88-vdW": -1.46, "rev-vdW-DF2": -1.12}, "agreement": "The slab's 3 methods with dispersion agree on the sign, and span 0.34 eV, or 24% of r²SCAN+rVV10's value."}, "held_by": "no bond or hydrogen bond, going by distances", "shortest_distances_Å": {"its H to the face's Ru": 2.14}, "height_of_its_Hf_above_the_undisturbed_layer's_highest_heavy_atom_Å": 2.9, "bader_charge_of_the_bound_molecule_e": 0.1}, "reactions": [{"sort": "scission of one of its C–H bonds", "equation": "Hf(NEtMe)₄ → C₁₂H₃₁HfN₄* + H*, by C–H scission", "outcome": "DFT converged a saddle, which in the learned potential leads from the whole precursor to the products. On the way in between the inhibitors, the potential found no hump that lay above both its own top of the reaction and a level 1.1 eV under the gas.", "doubts": ["Some of these results are doubtful; see the notes after them."], "values": [{"quantity": "energy of the saddle, from the layer and the gas apart", "eV": {"r²SCAN+rVV10": -0.56, "optB88-vdW": -0.62, "rev-vdW-DF2": -0.33}, "agreement": "The slab's 3 methods with dispersion agree on the sign, and span 0.29 eV, or 52% of r²SCAN+rVV10's value."}, {"quantity": "barrier, from the bound precursor to the saddle", "eV": {"r²SCAN+rVV10": 0.83, "optB88-vdW": 0.84, "rev-vdW-DF2": 0.78}, "agreement": "The slab's 3 methods with dispersion span 0.06 eV, or 7% of r²SCAN+rVV10's value."}, {"quantity": "that top less the same reaction's on the clean face, each from its own reactants apart, in its own cell and at its own best site, which needn't be the same one", "eV": {"r²SCAN+rVV10": 2.9, "optB88-vdW": 2.01, "rev-vdW-DF2": 2.37}, "agreement": "The slab's 3 methods with dispersion agree on the sign, and span 0.89 eV, or 31% of r²SCAN+rVV10's value."}, {"quantity": "reaction energy with all the products on the surface, from the layer and the gas apart", "eV": {"r²SCAN+rVV10": -0.79, "optB88-vdW": -0.92, "rev-vdW-DF2": -0.62}, "agreement": "The slab's 3 methods with dispersion agree on the sign, and span 0.30 eV, or 38% of r²SCAN+rVV10's value."}], "states": [{"state": "the reaction's top", "energy_eV": -0.56, "lengths_Å": {"C145–H151": 1.74, "H151–Ru80": 1.95, "C145–Ru80": 3.02}, "height_of_its_Hf_above_the_undisturbed_layer's_highest_heavy_atom_Å": 2.6, "bonded_neighbours_Å": {"Ru80": "H151 1.95, 9 Ru at 2.57 to 2.71", "C145": "H152 1.10, N146 1.35, C144 1.49", "H151": "Ru84 1.89, Ru80 1.95"}, "bader_charges_e": {"Ru80": 0.0, "C145": 0.52, "H151": -0.21}, "work_function_eV": 2.82, "dipole_e_Å": 1.99}, {"state": "the products on the surface", "energy_eV": -0.79, "lengths_Å": {"C145–H151": 2.65, "H151–Ru80": 1.91, "C145–Ru80": 3.46}, "height_of_its_Hf_above_the_undisturbed_layer's_highest_heavy_atom_Å": 2.9, "bonded_neighbours_Å": {"Ru80": "H151 1.91, 9 Ru at 2.57 to 2.70", "C145": "H152 1.09, N146 1.30, C144 1.47", "H151": "Ru85 1.87, Ru84 1.89, Ru80 1.91"}, "bader_charges_e": {"Ru80": 0.0, "C145": 0.65, "H151": -0.31}, "work_function_eV": 2.44, "dipole_e_Å": 2.33}], "notes_on_the_results": {"doubts": ["Its product has a HfC₁₂H₃₁N₄ with no bond to the face or the layer. Whether that would stay wasn't calculated."]}}, {"sort": "scission of its Hf–NEtMe bond", "equation": "Hf(NEtMe)₄ → Hf(NEtMe)₃* + NEtMe*"}, {"sort": "an attack at the inhibitor's own O–H", "equation": "[C₅H₆O₂]H* + Hf(NEtMe)₄ → [C₅H₆O₂]Hf(NEtMe)₃* + HNEtMe"}], "rates": {"celsius": [150, 250, 350], "gas_pressure_Pa": 10, "log10_collisions_with_a_site_per_second": [4.1, 4.1, 4.0], "the_whole_molecule": {"vibrations": "estimated", "entropy_of_adsorption_J_per_mol_K_at_250_C_and_1_bar": -241, "desorption": {"log10_prefactor_per_second_at_250_C": 20.4, "arrhenius_activation_energy_eV_at_250_C": {"r²SCAN+rVV10": 1.28, "rev-vdW-DF2": 1.0, "optB88-vdW": 1.35}, "log10_rate_constant_per_second": {"r²SCAN+rVV10": [5.2, 8.1, 10.1], "rev-vdW-DF2": [8.5, 10.8, 12.3], "optB88-vdW": [4.4, 7.5, 9.5], "spread": [4.1, 3.3, 2.8]}}, "log10_share_of_sites_taken_if_it_did_not_react": {"r²SCAN+rVV10": [-1.1, -4.1, -6.1], "rev-vdW-DF2": [-4.4, -6.7, -8.3], "optB88-vdW": [-0.5, -3.4, -5.5], "spread": [3.9, 3.3, 2.8]}}, "reactions": [{"equation": "Hf(NEtMe)₄ → C₁₂H₃₁HfN₄* + H*, by C–H scission", "note": "By r²SCAN+rVV10 at 150 °C its H could return within a second, so its rate holds only if that H is carried off.", "vibrations": "estimated", "over_its_transition_state_from_the_bound_molecule": {"log10_prefactor_per_second_at_250_C": 13.3, "log10_rate_constant_per_second": {"r²SCAN+rVV10": [5.5, 7.0, 8.0], "rev-vdW-DF2": [6.1, 7.5, 8.4], "optB88-vdW": [5.5, 6.9, 8.0], "spread": [0.6, 0.6, 0.4]}}, "log10_rate_per_site_per_second_if_it_were_the_only_reaction": {"r²SCAN+rVV10": [3.9, 2.9, 1.9], "rev-vdW-DF2": [1.7, 0.8, 0.1], "optB88-vdW": [4.0, 3.4, 2.4], "spread": [2.3, 2.6, 2.3]}}, {"equation": "Hf(NEtMe)₄ → Hf(NEtMe)₃* + NEtMe*"}, {"equation": "[C₅H₆O₂]H* + Hf(NEtMe)₄ → [C₅H₆O₂]Hf(NEtMe)₃* + HNEtMe, where the inhibitor's group is in square brackets", "vibrations": "estimated", "over_its_transition_state_from_the_bound_molecule": {"log10_prefactor_per_second_at_250_C": 13.3, "arrhenius_activation_energy_eV_at_250_C": {"r²SCAN+rVV10": 0.25, "rev-vdW-DF2": 0.17, "optB88-vdW": 0.14}, "log10_rate_constant_per_second": {"r²SCAN+rVV10": [10.3, 10.9, 11.3], "rev-vdW-DF2": [11.3, 11.7, 11.9], "optB88-vdW": [11.6, 12.0, 12.2], "spread": [1.3, 1.1, 0.9]}}, "log10_reverse_rate_constant_per_second": {"r²SCAN+rVV10": [5.3, 7.1, 8.3], "rev-vdW-DF2": [6.1, 7.8, 8.9], "optB88-vdW": [4.5, 6.5, 7.9], "spread": [1.6, 1.3, 1.0]}, "desorption_of_its_by_product": "at once", "log10_chance_that_a_colliding_molecule_reacts_before_it_leaves": {"r²SCAN+rVV10": [0.0, 0.0, 0.0], "rev-vdW-DF2": [0.0, -0.1, -0.5], "optB88-vdW": [0.0, 0.0, 0.0], "spread": [0.0, 0.1, 0.5]}, "log10_rate_per_site_per_second_if_it_were_the_only_reaction": {"r²SCAN+rVV10": [4.1, 4.1, 4.0], "rev-vdW-DF2": [4.1, 4.0, 3.5], "optB88-vdW": [4.1, 4.1, 4.0], "spread": [0.0, 0.1, 0.5]}}]}}, "run_times": ["annealing of the layer with the learned potential PET-MAD and D3(BJ), 2 runs (142 to 156 atoms): 368 to 1,470 s each on 16 vCPUs (AMD EPYC).", "search for the precursor's poses on the layer with the learned potential PET-MAD and D3(BJ), 2 runs (191 to 205 atoms): 883 to 1,129 s each on 16 vCPUs (AMD EPYC).", "search for the precursor's reaction in the layer with the learned potential PET-MAD and D3(BJ), 6 runs (191 to 205 atoms): 2,388 to 5,496 s each on 16 vCPUs (AMD EPYC, Intel Xeon).", "r²SCAN+rVV10 relaxation of a molecule in the DFT code, with the learned potential PET-MAD choosing the steps (49 atoms): 53 s on 16 vCPUs (AMD EPYC).", "r²SCAN+rVV10 single point of a molecule in the DFT code, with a search for lower electronic states (49 atoms): 85 s on 16 vCPUs (AMD EPYC).", "r²SCAN+rVV10 relaxation, with the learned potential PET-MAD choosing the steps, 22 runs (142 to 205 atoms): 108 to 1,625 s each on 16 vCPUs (AMD EPYC, Intel Xeon).", "anneals by molecular dynamics, and relaxations with a learned potential, and not DFT, 12 runs (191 to 205 atoms): 73 to 211 s each on one shared H100.", "r²SCAN+rVV10 single point, with a search for lower electronic states, 12 runs (142 to 205 atoms): 1,956 to 4,355 s each on 16 vCPUs (AMD EPYC, Intel Xeon).", "r²SCAN+rVV10 search for a saddle in the DFT code, with the learned potential PET-MAD choosing the steps, 10 runs (191 to 205 atoms): 684 to 5,843 s each on 16 vCPUs (AMD EPYC, Intel Xeon).", "a run of the DFT code that needed more memory, 7 runs (191 to 205 atoms): 726 to 3,749 s each on 16 vCPUs (AMD EPYC, Intel Xeon).", "r²SCAN+rVV10 single point, with a search for lower electronic states, 7 runs (191 to 205 atoms): 938 to 4,094 s each on 32 vCPUs (AMD EPYC, Intel Xeon).", "r²SCAN+rVV10 held relaxation, with the learned potential PET-MAD choosing the steps, 2 runs (191 to 205 atoms): 302 to 1,305 s each on 16 vCPUs (AMD EPYC, Intel Xeon).", "r²SCAN+rVV10 relaxation of a molecule in the DFT code, with the learned potential PET-MAD choosing the steps (13 atoms): 47 s on 8 vCPUs (AMD EPYC).", "r²SCAN+rVV10 single point of a molecule in the DFT code, with a search for lower electronic states (13 atoms): 27 s on 8 vCPUs (AMD EPYC).", "rev-vdW-DF2 single point, with a search for lower electronic states, 19 runs (142 to 205 atoms): 841 to 4,723 s each on 16 vCPUs (AMD EPYC, Intel Xeon).", "optB88-vdW single point, with a search for lower electronic states, 19 runs (142 to 205 atoms): 787 to 4,066 s each on 16 vCPUs (AMD EPYC, Intel Xeon).", "rev-vdW-DF2 single point of a molecule in the DFT code, with a search for lower electronic states (49 atoms): 31 s on 16 vCPUs (AMD EPYC).", "optB88-vdW single point of a molecule in the DFT code, with a search for lower electronic states (49 atoms): 30 s on 16 vCPUs (AMD EPYC).", "rev-vdW-DF2 single point of a molecule in the DFT code, with a search for lower electronic states (13 atoms): 25 s on 8 vCPUs (AMD EPYC).", "optB88-vdW single point of a molecule in the DFT code, with a search for lower electronic states (13 atoms): 29 s on 8 vCPUs (AMD EPYC)."]}